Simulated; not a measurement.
{"title": "The residual resistivity of Ir (fcc) with Re on sites of Ir, 2.9 for each 100 of all its sites", "composition, at.%": {"Ir": 97.1, "Re": 2.9}, "the perfect crystal": "Ir (fcc), Fm-3m (225)", "series": ["The residual resistivity of Ir (fcc) with Re on sites of Ir", "The residual resistivity of Ir (fcc) with defects, about 3 for each 100 of all the crystal's sites", "The residual resistivity of metals with Re on sites of the host, about 3 for each 100 of all the crystal's sites"], "method": "The Kubo–Greenwood formula, summed by our own script on the levels and velocities of plane-wave PAW DFT in VASP 6.6.1, in r²SCAN, PBEsol and LDA, all on structures that PBEsol relaxed at 400 eV on 2×2×2 k-points. Each method has one self-consistent run on each cell, on 8 other inequivalent k-points, at 400 eV, with a Gaussian smearing of 0.1 eV and the PBE PAW datasets Re and Ir. The runs have no spin, and no moments were tried. A periodic cell conducts perfectly by itself, so each one's conductivity, as a mean over directions, was summed with an added scattering rate η of 0.1 to 0.5 eV (a Lorentzian's half width), and fitted to 1/(ρ + aη) + cη. The result is the cells' mean ρ, and the extrapolation is our own. The atoms are at rest, so it leaves out phonons, as well as grain boundaries, surfaces, spin–orbit coupling and localisation beyond the cell.", "structures found by": "Three supercells of different shapes each had 208 Ir sites. In each, 6 random Ir atoms were replaced by Re. Each cell was shaken and relaxed on the learned potential PET-MAD, and PBEsol then relaxed its atoms and its cell. The disorder is frozen in, and wasn't annealed. We didn't calculate whether the crystal would hold so much, or would hold it in this form, so a real film may instead have other defects, clusters or a second phase.", "our tests": "We compared about 680 of our results with about 3 defects for each 100 sites, in PBEsol, with the dilute limit by another method and program, which they needn't match exactly. In hosts with ample carriers, about 530 defects with no spin gave a median of 0.99 times that limit, with four fifths between 0.78 and 1.22 times, and all between 0.3 and 2.5. Another 70 weak scatterers, whose limit is under 5 µΩ·cm, gave 0.8 to 2.3 times, and 34 that were run with spin 0.2 to 1.9. In semimetals and other hosts with few carriers, 46 gave 0.1 to 3.3 times. That leaves out the cases that we call unresolved and ten whose guests lay in another place, and no larger amount was compared. The functionals share these errors, so their spread is no bound on them.", "lab check": "This method narrowly passed its lab check on crystals. r²SCAN (or PBEsol, for three with moments) was off by a factor of 1.32 on average, where our limit for passing is 1.35, against the measured residual resistivities of 21 crystals with 2 to 26% of vacancies or solutes. It gave 0.6 to 1.3 times the measured value, but 3.5 times for one nitride whose perfect crystal is unstable. It put in the right order all ten pairs that differ only in amount, and whose measured values differ by over 20%. None had interstitials or exchanged atoms, and none was of NiAl, TiN, Ru, Mo, Rh or Ir.", "doubts": ["Spin–orbit coupling, which these values lack, raised the resistivity of a lone defect of their sort by 25% in our other runs."], "results": {"r²SCAN": {"the residual resistivity, in µΩ·cm": 4.0, "the same from each cell alone, µΩ·cm": [3.6, 4.5, 3.8], "the same from η of 0.2 to 0.6 eV, µΩ·cm": 4.4, "the same for the perfect crystal, which should give zero, µΩ·cm": 0.1, "states at the Fermi level, per eV and atom": 0.82, "the perfect crystal's states there": 0.81}, "PBEsol": {"the residual resistivity, in µΩ·cm": 3.7, "the same from each cell alone, µΩ·cm": [3.3, 4.1, 3.6], "the same from η of 0.2 to 0.6 eV, µΩ·cm": 4.1, "the same for the perfect crystal, which should give zero, µΩ·cm": 0.1, "states at the Fermi level, per eV and atom": 0.87, "the perfect crystal's states there": 0.84}, "LDA": {"the residual resistivity, in µΩ·cm": 3.6, "the same from each cell alone, µΩ·cm": [3.3, 4.1, 3.5], "the same from η of 0.2 to 0.6 eV, µΩ·cm": 4.0, "the same for the perfect crystal, which should give zero, µΩ·cm": 0.1, "states at the Fermi level, per eV and atom": 0.86, "the perfect crystal's states there": 0.84}}, "the methods' range, as % of their mean": 11, "the resistivity over the number of defects for each 100 of all the sites, µΩ·cm": {"r²SCAN": 1.4, "PBEsol": 1.3, "LDA": 1.2}, "each element's rough share of the states at the Fermi level within the atoms' spheres, in r²SCAN, %": {"Ir": 98, "Re": 2}, "the relaxed cells, in PBEsol": {"density, g/cm³": 22.6, "the perfect crystal's density, g/cm³": 22.6, "swelling over the perfect crystal with as many sites, % by volume (unsure by 0.5 points or more)": 0.1, "the largest principal strain of any cell against the perfect crystal, at equal volumes, % (unsure by up to 2 points)": 0.1, "rms move of the atoms from their sites, Å": 0.01, "shortest and typical distance from an atom of the first element to the nearest of the second, Å": {"Re–Re": [2.71, 4.48], "Re–Ir": [2.67, 2.68], "Ir–Ir": [2.67, 2.7]}}, "the first cell": {"vectors, Å": [[3.84, -9.588, 9.588], [3.835, -7.673, -11.506], [13.424, 5.75, 0.004]], "atoms, Å": [["Re", 15.34, 0.0, -3.83], ["Re", 11.51, -7.66, 7.66], ["Re", 3.83, -1.92, -1.91], ["Re", 11.53, 1.92, 1.94], ["Re", 3.84, -0.01, 0.0], ["Re", 3.83, -1.91, 1.92], ["Ir", 17.24, -3.85, -9.58], ["Ir", 17.25, -5.76, -7.69], ["Ir", 17.26, -7.67, -5.76], ["Ir", 15.35, -11.51, -3.83], ["Ir", 17.26, -9.59, -3.83], ["Ir", 19.18, -7.68, -3.83], ["Ir", 15.36, -13.43, -1.93], ["Ir", 17.27, -11.51, -1.92], ["Ir", 19.18, -9.6, -1.91], ["Ir", 11.51, -5.75, -9.58], ["Ir", 13.43, -3.85, -9.59], ["Ir", 15.34, -1.92, -9.58], ["Ir", 9.58, -9.59, -7.69], ["Ir", 11.52, -7.68, -7.67], ["Ir", 13.44, -5.76, -7.68], ["Ir", 15.34, -3.86, -7.68], ["Ir", 9.59, -11.51, -5.76], ["Ir", 11.52, -9.59, -5.74], ["Ir", 13.43, -7.67, -5.75], ["Ir", 15.34, -5.76, -5.75], ["Ir", 17.25, -3.84, -5.74], ["Ir", 9.59, -13.43, -3.83], ["Ir", 11.5, -11.5, -3.83], ["Ir", 13.43, -9.59, -3.83], ["Ir", 15.34, -7.68, -3.84], ["Ir", 17.26, -5.76, -3.83], ["Ir", 9.6, -15.36, -1.92], ["Ir", 11.51, -13.43, -1.92], ["Ir", 13.43, -11.52, -1.92], ["Ir", 15.34, -9.59, -1.92], ["Ir", 17.26, -7.68, -1.91], ["Ir", 15.34, -11.49, 0.01], ["Ir", 17.26, -9.6, 0.01], ["Ir", 19.18, -7.67, 0.01], ["Ir", 5.79, -7.67, -9.6], ["Ir", 7.67, -5.76, -9.59], ["Ir", 9.59, -3.84, -9.59], ["Ir", 5.76, -9.59, -7.69], ["Ir", 7.67, -7.69, -7.68], ["Ir", 9.59, -5.76, -7.67], ["Ir", 11.51, -3.84, -7.67], ["Ir", 13.43, -1.92, -7.67], ["Ir", 15.34, -0.01, -7.67], ["Ir", 5.76, -11.51, -5.75], ["Ir", 7.67, -9.59, -5.76], ["Ir", 9.59, -7.68, -5.76], ["Ir", 11.5, -5.76, -5.74], ["Ir", 13.43, -3.84, -5.76], ["Ir", 15.34, -1.9, -5.72], ["Ir", 7.68, -11.51, -3.84], ["Ir", 9.59, -9.59, -3.84], ["Ir", 11.51, -7.68, -3.83], ["Ir", 13.43, -5.76, -3.84], ["Ir", 15.34, -3.84, -3.83], ["Ir", 7.66, -13.41, -1.92], ["Ir", 9.59, -11.51, -1.92], ["Ir", 11.51, -9.59, -1.91], ["Ir", 13.43, -7.67, -1.92], ["Ir", 15.34, -5.75, -1.92], ["Ir", 17.26, -3.84, -1.92], ["Ir", 7.67, -15.34, 0.0], ["Ir", 9.59, -13.43, 0.0], ["Ir", 11.51, -11.51, 0.0], ["Ir", 13.42, -9.59, 0.0], ["Ir", 15.34, -7.67, 0.0], ["Ir", 17.26, -5.76, 0.0], ["Ir", 13.43, -11.51, 1.92], ["Ir", 15.33, -9.59, 1.91], ["Ir", 17.27, -7.68, 1.92], ["Ir", 3.83, -7.67, -7.66], ["Ir", 5.76, -5.76, -7.68], ["Ir", 7.67, -3.84, -7.67], ["Ir", 5.75, -7.67, -5.76], ["Ir", 7.67, -5.74, -5.74], ["Ir", 9.59, -3.84, -5.75], ["Ir", 11.51, -1.92, -5.75], ["Ir", 13.43, 0.0, -5.74], ["Ir", 5.76, -9.6, -3.84], ["Ir", 7.67, -7.68, -3.84], ["Ir", 9.59, -5.76, -3.83], ["Ir", 11.5, -3.85, -3.84], ["Ir", 13.44, -1.91, -3.84], ["Ir", 5.75, -11.51, -1.92], ["Ir", 7.67, -9.59, -1.92], ["Ir", 9.59, -7.68, -1.92], ["Ir", 11.51, -5.76, -1.92], ["Ir", 13.43, -3.84, -1.92], ["Ir", 15.34, -1.9, -1.93], ["Ir", 7.67, -11.51, 0.0], ["Ir", 9.59, -9.59, 0.0], ["Ir", 11.51, -7.67, 0.0], ["Ir", 13.43, -5.76, 0.0], ["Ir", 15.35, -3.85, 0.01], ["Ir", 7.68, -13.43, 1.92], ["Ir", 9.59, -11.51, 1.92], ["Ir", 11.51, -9.59, 1.92], ["Ir", 13.43, -7.67, 1.92], ["Ir", 15.35, -5.76, 1.92], ["Ir", 17.26, -3.84, 1.92], ["Ir", 13.43, -9.59, 3.84], ["Ir", 15.36, -7.67, 3.83], ["Ir", 17.26, -5.76, 3.83], ["Ir", 3.83, -5.76, -5.75], ["Ir", 5.75, -3.84, -5.75], ["Ir", 7.68, -1.93, -5.77], ["Ir", 3.83, -7.66, -3.84], ["Ir", 5.76, -5.75, -3.83], ["Ir", 7.67, -3.83, -3.83], ["Ir", 9.59, -1.92, -3.84], ["Ir", 11.5, 0.0, -3.83], ["Ir", 13.44, 1.9, -3.83], ["Ir", 5.76, -7.67, -1.92], ["Ir", 7.68, -5.77, -1.92], ["Ir", 9.59, -3.84, -1.91], ["Ir", 11.52, -1.94, -1.93], ["Ir", 13.43, -0.01, -1.92], ["Ir", 5.76, -9.58, 0.0], ["Ir", 7.67, -7.67, 0.0], ["Ir", 9.59, -5.75, 0.0], ["Ir", 11.51, -3.84, 0.0], ["Ir", 13.43, -1.92, 0.0], ["Ir", 15.34, 0.01, 0.01], ["Ir", 5.76, -11.49, 1.91], ["Ir", 7.68, -9.59, 1.92], ["Ir", 9.6, -7.67, 1.92], ["Ir", 11.51, -5.75, 1.92], ["Ir", 13.43, -3.84, 1.92], ["Ir", 15.35, -1.93, 1.92], ["Ir", 7.67, -11.51, 3.84], ["Ir", 9.59, -9.59, 3.85], ["Ir", 11.51, -7.67, 3.84], ["Ir", 13.43, -5.76, 3.84], ["Ir", 15.34, -3.84, 3.84], ["Ir", 13.42, -7.68, 5.77], ["Ir", 15.33, -5.74, 5.76], ["Ir", 17.26, -3.84, 5.74], ["Ir", 15.34, 1.9, -5.74], ["Ir", 3.83, -3.84, -3.83], ["Ir", 5.76, -1.9, -3.81], ["Ir", 7.68, 0.01, -3.83], ["Ir", 3.83, -5.76, -1.94], ["Ir", 5.74, -3.82, -1.91], ["Ir", 7.69, -1.92, -1.92], ["Ir", 9.58, 0.01, -1.91], ["Ir", 11.51, 1.91, -1.92], ["Ir", 13.41, 3.83, -1.92], ["Ir", 3.84, -7.66, -0.01], ["Ir", 5.76, -5.75, 0.01], ["Ir", 7.68, -3.85, 0.0], ["Ir", 9.58, -1.91, 0.0], ["Ir", 11.49, 0.01, 0.03], ["Ir", 13.41, 1.9, 0.01], ["Ir", 5.75, -7.67, 1.92], ["Ir", 7.69, -5.76, 1.92], ["Ir", 9.59, -3.83, 1.92], ["Ir", 11.51, -1.92, 1.92], ["Ir", 13.4, 0.0, 1.91], ["Ir", 5.76, -9.59, 3.84], ["Ir", 7.67, -7.66, 3.82], ["Ir", 9.59, -5.76, 3.84], ["Ir", 11.51, -3.83, 3.83], ["Ir", 13.43, -1.92, 3.83], ["Ir", 15.34, 0.0, 3.83], ["Ir", 5.77, -11.5, 5.77], ["Ir", 7.68, -9.6, 5.77], ["Ir", 9.61, -7.68, 5.77], ["Ir", 11.51, -5.77, 5.77], ["Ir", 13.42, -3.84, 5.76], ["Ir", 15.34, -1.92, 5.75], ["Ir", 13.42, -5.77, 7.68], ["Ir", 15.36, -3.81, 7.66], ["Ir", 1.94, -3.83, -1.93], ["Ir", 5.75, -0.01, -1.91], ["Ir", 3.83, -3.81, 0.0], ["Ir", 5.71, -1.91, 0.0], ["Ir", 7.67, 0.01, -0.01], ["Ir", 9.59, 1.92, 0.0], ["Ir", 11.51, 3.82, 0.01], ["Ir", 3.83, -5.76, 1.93], ["Ir", 5.74, -3.82, 1.91], ["Ir", 7.67, -1.94, 1.94], ["Ir", 9.59, 0.01, 1.92], ["Ir", 3.84, -7.67, 3.84], ["Ir", 5.76, -5.75, 3.83], ["Ir", 7.67, -3.84, 3.84], ["Ir", 9.59, -1.92, 3.84], ["Ir", 11.51, 0.01, 3.83], ["Ir", 5.76, -7.68, 5.76], ["Ir", 7.68, -5.75, 5.75], ["Ir", 9.59, -3.84, 5.76], ["Ir", 11.51, -1.94, 5.76], ["Ir", 5.78, -9.6, 7.69], ["Ir", 7.67, -7.68, 7.68], ["Ir", 9.6, -5.77, 7.68], ["Ir", 1.95, -1.9, 0.01], ["Ir", 5.76, 1.9, 0.0], ["Ir", 1.93, -3.82, 1.91], ["Ir", 5.74, -0.01, 1.9], ["Ir", 3.83, -3.83, 3.82], ["Ir", 3.84, -5.76, 5.76], ["Ir", 3.83, -7.66, 7.67], ["Ir", 13.42, 5.74, 0.0]]}, "run_times": ["relaxations with the learned potential PET-MAD, and not DFT, 4 runs (208 atoms): 28 to 32 s each on 4 vCPUs (AMD EPYC, Intel Xeon).", "PBEsol relaxation, in VASP, 4 runs (208 atoms): 1,807 to 4,621 s each on 32 vCPUs (AMD EPYC, Intel Xeon).", "r²SCAN single point with optical matrix elements, in VASP, 6 runs (208 atoms): 3,081 to 10,464 s each on 32 vCPUs (AMD EPYC, Intel Xeon).", "PBEsol single point with optical matrix elements, in VASP, 6 runs (208 atoms): 2,370 to 6,342 s each on 32 vCPUs (AMD EPYC, Intel Xeon).", "LDA single point with optical matrix elements, in VASP, 6 runs (208 atoms): 1,721 to 6,413 s each on 32 vCPUs (AMD EPYC, Intel Xeon)."]}